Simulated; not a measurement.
{"material": "Im-3m Na(110) on Cmcm YSi(010)", "family": "joints between two conductors", "design": {"substrate": "YSi", "film": "Na", "fit": 1}, "method": "One abrupt interface between two stoichiometric slabs in vacuum, at 0 K, with the film strained to the substrate. Indices are on the axes of each space group's standard setting. Each crystal was relaxed beforehand in r²SCAN+rVV10 in VASP. The learned potential PET-MAD ranked its faces and endings, and with D3 chose the arrangement, and but for magnetic metals and some other magnets set the film's thinning and inner displacements and each slab's far face, which DFT holds as they are. r²SCAN+rVV10 in our DFT code (PAW, 480 eV, dipole correction) relaxed up to 6 Å on each side of the interface, and the same atoms of each slab alone, for up to three pairs of endings. The values are those of the pair with the highest work of separation less the cost of its two cuts, which is the potential's less what the bare slabs gain in DFT.", "check_against_measurements": {"summary": "The works were compared with published values for 30 pairs. The 6 pairs of solid elements, whose values rest on estimated surface energies, were 0.27 J/m² off (root mean square), but the 24 of a metal on a carbide, nitride or boride, mostly measured as liquid drops and then raised by 28% (the median by which the solid metals' calculated surface energies exceed their liquids' measured surface tensions), were 1.3 J/m² too high on average, and their differences hardly beat predicting none (1.15 against 1.26 J/m²). The work functions of 41 faces, nearly all of elements, were 0.31 eV off, and 0.11 eV too low on average. Works between other compounds, and the distance, are unchecked. About a fifth of the library was added after this comparison: most of its magnets, ordered alloys and semimetals, every crystal of over 24 atoms, and those with Pr, Nd or a noble gas.", "properties": {"work of separation": {"bar": "missed, with an error in a change of 1.18 J/m², against a bar of 0.45 and 1.44 for predicting no change", "least_change_taken_as_resolved": "1.45 J/m²"}, "contact potential": {"bar": "missed, with an error in a change of 0.41 eV, against a bar of 0.30 and 0.82 for predicting no change", "least_change_taken_as_resolved": "0.45 eV"}}}, "warnings": ["Nothing tests how far the two crystals would react in time, or whether this interface could be grown. Other faces, endings or oxygen contents can give very different values."], "substrate": {"formula": "YSi", "space_group": "Cmcm", "lattice_lengths_A": [4.276, 10.526, 3.837], "face": "(010)", "cells_in_the_ending": 1, "outer_planes_before_relaxing": "Y, Si at 0.7 Å, Si at 2.3 Å, Y at 3.0 Å", "on_the_relaxed_bare_face": "each element's outermost atom lies at a depth of 0.0 Å for Y and 0.6 Å for Si", "bare_work_function_eV": 2.5}, "film": {"formula": "Na", "space_group": "Im-3m", "lattice_lengths_A": [4.183, 4.183, 4.183], "face": "(110)", "cells_in_the_ending": 1, "outer_planes_before_relaxing": "Na, Na at 3.0 Å", "note": "The lattice lengths are the unstrained crystal's, and the bare levels the strained film's.", "bare_work_function_eV": 2.93}, "fit": "4 cells of Na(110) on 3 of YSi(010), with [001] along [100], in 49.2 Å² and 52 atoms; the film is strained by +2.2% and −2.7% in the plane and −0.2% along its normal", "values": {"work_of_separation_J_per_m2": 0.71, "shortest_distance_across_A": 3.3, "contact_potential_eV": 0.43}, "standard_errors": {}, "definitions": {"work_of_separation_J_per_m2": "The energy to part the interface into two relaxed slabs, with the film still strained.", "shortest_distance_across_A": "The shortest distance between an atom of the substrate and one of the film.", "contact_potential_eV": "The film's work function less the substrate's, on the bare faces that join."}, "search": ["the learned potential PET-MAD, with D3's dispersion, relaxed 32 placings, and has a work of separation of 0.77 J/m² for this one", "YSi ends, before relaxing and in one cell of its face, in Y, Si at 0.7 Å, Si at 2.3 Å, Y at 3.0 Å"], "other_endings": [], "bonding": "shortest distance across 3.30 Å (Na–Si, the film's atom first); contacts within 1.17 times their covalent radii and 0.7 Å of both atoms' shortest: Na–Y 14.2 per nm² at 3.63–3.77 Å", "structure": {"cell_A": [[0.0, 4.276, 0.0], [-11.511, 0.0, 0.0], [0.0, 0.0, 38.4]], "symbols": "Y Si Si Y Y Si Si Y Y Si Si Y Y Si Si Y Y Si Si Y Y Si Si Y Y Si Si Y Y Si Si Y Y Si Si Y Na Na Na Na Na Na Na Na Na Na Na Na Na Na Na Na", "substrate_atoms": 36, "positions_from_the_learned_potential_A": [[-4.8, 0.01, 6.6], [-6.72, 2.14, 7.2], [-4.8, 2.14, 8.78], [-6.72, 4.28, 9.49], [-4.8, 2.14, 11.78], [-6.71, 0.0, 12.46], [-4.8, 4.28, 14.06], [-6.71, 2.14, 14.74], [-4.8, 4.28, 17.04], [-6.71, 2.14, 17.74], [-4.79, 2.14, 19.3], [-6.71, 0.0, 20.01], [-0.97, 0.01, 6.6], [-2.89, 2.14, 7.2], [-0.96, 2.14, 8.78], [-2.88, 4.28, 9.49], [-0.96, 2.14, 11.78], [-2.88, 0.0, 12.46], [-0.96, 4.28, 14.06], [-2.88, 2.14, 14.74], [-0.96, 4.28, 17.04], [-2.88, 2.14, 17.72], [-0.96, 2.14, 19.28], [-2.86, 4.28, 19.97], [-8.64, 0.01, 6.6], [-10.56, 2.14, 7.2], [-8.64, 2.14, 8.78], [-10.55, 4.28, 9.49], [-8.63, 2.14, 11.78], [-10.55, 0.0, 12.46], [-8.63, 4.28, 14.06], [-10.55, 2.14, 14.74], [-8.63, 4.28, 17.05], [-10.55, 2.14, 17.72], [-8.64, 2.14, 19.3], [-10.56, 4.28, 19.96], [-3.83, 0.06, 31.8], [-3.83, 2.19, 28.85], [-3.78, 0.05, 25.76], [-4.18, 2.16, 22.54], [-9.58, 0.06, 31.8], [-9.58, 2.19, 28.85], [-9.62, 0.05, 25.75], [-9.22, 2.15, 22.53], [-6.7, 2.2, 31.8], [-6.7, 0.05, 28.85], [-6.71, 2.17, 26.2], [-6.7, 0.02, 23.56], [-0.95, 2.2, 31.8], [-0.95, 0.05, 28.85], [-0.94, 2.2, 26.0], [-0.95, 0.1, 23.12]], "relaxed_positions_A": [[-4.8, 0.01, 6.6], [-6.72, 2.14, 7.2], [-4.8, 2.14, 8.78], [-6.72, 4.28, 9.49], [-4.8, 2.14, 11.78], [-6.71, 0.0, 12.46], [-4.8, 4.28, 14.06], [-6.71, 2.14, 14.74], [-4.8, 4.28, 17.06], [-6.71, 2.14, 17.74], [-4.79, 2.14, 19.32], [-6.71, 0.0, 20.01], [-0.97, 0.01, 6.6], [-2.89, 2.14, 7.2], [-0.96, 2.14, 8.78], [-2.88, 4.28, 9.49], [-0.96, 2.14, 11.78], [-2.88, 0.0, 12.46], [-0.96, 4.28, 14.06], [-2.88, 2.14, 14.74], [-0.96, 4.28, 17.05], [-2.88, 2.14, 17.71], [-0.96, 2.14, 19.3], [-2.87, 4.28, 19.95], [-8.64, 0.01, 6.6], [-10.56, 2.14, 7.2], [-8.64, 2.14, 8.78], [-10.55, 4.28, 9.49], [-8.63, 2.14, 11.78], [-10.55, 0.0, 12.46], [-8.63, 4.28, 14.06], [-10.55, 2.14, 14.74], [-8.63, 4.28, 17.06], [-10.55, 2.14, 17.71], [-8.64, 2.14, 19.32], [-10.56, 4.28, 19.95], [-3.83, 0.05, 32.03], [-3.83, 2.18, 29.08], [-3.79, 0.04, 25.89], [-4.21, 2.16, 22.58], [-9.58, 0.05, 32.03], [-9.58, 2.18, 29.08], [-9.62, 0.04, 25.88], [-9.2, 2.16, 22.57], [-6.7, 2.19, 32.03], [-6.7, 0.05, 29.08], [-6.7, 2.17, 26.38], [-6.7, 0.02, 23.67], [-0.95, 2.19, 32.03], [-0.95, 0.05, 29.08], [-0.95, 2.19, 26.18], [-0.95, 0.1, 23.2]], "largest_force_eV_per_A": 0.023}, "run_times": ["structure search with the learned potential PET-MAD and D3 (52 atoms): 85 s on 16 vCPUs (AMD EPYC).", "r²SCAN+rVV10 relaxation of a slab in our DFT code, 2 runs (36 to 52 atoms): 43 to 158 s each on 16 vCPUs (AMD EPYC).", "r²SCAN+rVV10 single point of a slab in our DFT code, 2 runs (36 to 52 atoms): 62 to 210 s each on 16 vCPUs (AMD EPYC).", "r²SCAN+rVV10 relaxation of a slab in our DFT code (16 atoms): 11 s on 16 vCPUs (AMD EPYC).", "r²SCAN+rVV10 single point of a slab in our DFT code (16 atoms): 15 s on 16 vCPUs (AMD EPYC)."]}